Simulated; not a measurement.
{"formula": "La2NiSn", "space_group": "Pnma", "property": "optical response and colour of a metal", "method": {"name": "r²SCAN", "program": "dft", "known_error": "In our tests on 21 metals, its reflectance near 633 nm missed the measured one by 4 percentage points in the median, but by 19 to 28 in copper, TiN and AuAl₂, and in an earlier test by 38 in VN."}, "notes": ["The spectrum is that of independent particles, without local fields or spin–orbit coupling. The free electrons' damping isn't calculated, but taken as 0.1 eV. The transitions between bands are smeared by 0.1 eV, and their lifetimes, which would smooth peaks and dips, are left out.", "A reflectance is a flat surface's at normal incidence, and the colour is that of its mirror reflection in daylight. They and ε are means over polarisations. The film is free-standing and has that mean ε, and the sunlight is AM1.5G. The sphere is far smaller than the wavelength, and a value for a range is a mean over photon energy.", "r²SCAN misplaces the f levels of La, so the transitions from or to them are unreliable.", "The lowest plasmon is taken as the first energy at which ε₁ rises through zero with an ε₂ under 2, or under 5 if that zero is sharp. The strongest peak of energy loss can lie far higher. Over 8 eV ε₁ often grazes zero, so the plasmon can be many eV wide, and another zero could have counted. Its energy hasn't been tested against measurement."], "structure": {"cell": {"a": 8.435, "b": 4.601, "c": 11.609}, "sites": [["La", "4c", 0.0435, 0.25, 0.1955], ["La", "4c", 0.2846, 0.25, 0.9532], ["Ni", "4c", 0.4311, 0.25, 0.5224], ["Sn", "4c", 0.1684, 0.25, 0.6616]], "relaxed_in": "r²SCAN", "starting_structure": "a guess, made by putting other elements into another crystal's structure, and relaxing or resizing it with learned potentials"}, "values": {"unscreened_plasma_energy_of_free_electrons_eV": 1.42, "least_unscreened_plasma_energy_over_polarisations_eV": 1.26, "polarisation_of_plasmon_and_onset": "along b", "lowest_plasmon_eV": 12.32, "interband_onset_eV": null, "reflectance_percent": {"450 nm": 46, "550 nm": 49, "633 nm": 51, "650 nm": 51}, "permittivity_at_633_nm": {"ε1": 1.7, "ε2": 18}, "interband_ε2": {"0.5 eV": 35, "0.75 eV": 33, "1 eV": 30, "1.25 eV": 27, "1.5 eV": 24, "2 eV": 18, "3 eV": 12, "5 eV": 8.0}, "colour_CIELAB": {"L*": 76, "a*": 0, "b*": 3, "C*": 3}, "sunlight_absorbed_by_an_opaque_piece_percent": 48, "daylight_through_a_10_nm_film_percent": 28, "width_of_hyperbolic_range_eV": 0.0, "absorption_of_a_small_sphere_in_water_um2_per_um3": {"400 to 700 nm": 17, "700 to 1350 nm": 5.2}, "mean_interband_ε2_from_800_to_2500_nm": 29}, "ground_state": {"method": "r²SCAN", "program": "dft", "energy_above_hull_meV_per_atom": 0, "magnetic_order": "none"}, "notes_on_the_results": {"notes": ["The free electrons' plasma energy is 1.42 eV (1.5 along a, 1.5 along b and 1.3 along c). The plasmon is given for light polarised along b, where the crystal conducts best. That polarisation's ε₁ first rises through zero at 0.55 eV, but with an ε₂ of 27 that is too damped to count as a plasmon. The lowest zero that is sharp, or has little loss, is the plasmon at 12.32 eV.", "For light polarised along b, the ε₂ of the transitions between bands is already over 1 at 0.3 eV, the lowest energy that is looked at, so no onset is given. A clear window, in which it stays under 1 just above the plasmon, is looked for only where the plasmon lies under 5 eV.", "At 633 nm, depending on the polarisation, it reflects 53% along a, 49% along b and 50% along c, a contrast of 4 points.", "The absorption of a small sphere of it in water has no strong, clear peak between 0.5 and 5 eV, but rises to 59 μm² per μm³ by 5 eV. The sphere's plasmon needs ε₁ near −3.5 and a small ε₂.", "From 2.73 eV to 3.85 eV, ε₁ is negative for one polarisation and positive for another, and that is the widest of several such stretches. But to count as hyperbolic it has to be larger in size than ε₂ in both, and no such range is 0.05 eV wide. Within that stretch it comes nearest at 3.03 eV, where ε is −0.70 + 11i along a, −2.0 + 11i along b and 2.1 + 12i along c."]}, "run_times": {"this_property": ["r²SCAN single point with independent-particle optics (16 atoms, 144 k-points, 72-point k-mesh for the optics, 348 bands, k·p interpolation between the k-points): 1.7 min on 16 vCPUs (AMD EPYC)."]}}